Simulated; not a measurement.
{"formula": "HfFe4B4", "space_group": "P4_2/nmc", "property": "a calculation that gave no result", "of": {"calculation": "magnetocrystalline anisotropy", "settings": {"functional": "r2SCAN", "self-consistent": false}}, "method": {"name": "magnetocrystalline anisotropy, for the crystal as relaxed in r²SCAN", "program": "dft"}, "notes": ["The remaining notes are on the crystal's structure and ground state.", "r²SCAN puts the magnetic metals Cr, Fe and Co too low in energy beside many of their compounds, so one that has been made can seem unstable, most of all where that element is among its competing phases."], "caution": "The crystal's structure or ground state is in some doubt; see the notes after the results.", "structure": {"origin_choice": 2, "cell": {"a": 4.948, "c": 6.785}, "sites": [["Hf", "2a", 0.75, 0.25, 0.75], ["Fe", "8g", 0.25, 0.5062, 0.6142], ["B", "8g", 0.25, 0.0738, 0.9075]], "relaxed_in": "r²SCAN", "starting_structure": "a guess, made by putting other elements into a known structure and scaling its cell"}, "ground_state": {"method": "r²SCAN", "program": "dft", "energy_above_hull_meV_per_atom": 230, "magnetic_order": "antiferromagnetic"}, "notes_on_the_results": {"notes": ["The anisotropy is not settled, since the spins' response to spin–orbit coupling comes out unstable. An unstable response may be the method's fault, or the calculated collinear order may be no minimum.", "The remaining notes are on the crystal's structure and ground state.", "DFT often gives a metal weak moments that the real one lacks, so this one's may not be real."]}, "run_times": {"this_calculation": ["r²SCAN single point with force-theorem magnetic anisotropy, stopped by an error, 3 runs (18 atoms, 256 k-points, spin-polarised): 1.7 to 5.3 min each on 16 vCPUs (Intel Xeon), summing to 9.6 min."]}}